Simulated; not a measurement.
{"material": "amorphous SiO₂/largely crystalline HfO₂ with an oxide layer of Te", "family": "dipole layers between amorphous silica and largely crystalline hafnia", "design": {"dopant": "Te", "codopant": null, "share": 50}, "added_cations_1e14_per_cm2": {"Te": 7.26}, "method": "Learned potentials made this structure. NEP89 quenched the two films, and PET-MAD relaxed them, and then, with every mass set to 25 u, melted the middle of the stack at 5000 K, held it at 3200 K for 4.5 ps, cooled it to 1400 K in 9 ps and then to 100 K, and relaxed it. r²SCAN at 500 eV (PAW, Γ point, dipole correction) then relaxed it for up to 12 steps, towards 0.12 eV/Å. Atoms tagged 0 stayed where the potentials put them, and those tagged 2 moved as one body. The undoped stacks' and crystalline oxides' values were calculated beforehand in the DFT code, with the same PAW files. A threshold shift is the vacuum step of a blank, which is the same stack with a layer of HfO₂, less this stack's.", "check_against_measurements": "This method missed its check: for six elements, differences between mean shifts were 0.32 V off, where 0.25 was allowed and predicting no change gives 0.44. That supports a large change's direction, and not its size. The other quantities are unchecked. No measured shift was compared for Te.", "limits": "There is no silicon channel, gate metal or fixed charge, and the layer was put at the interface by hand. The potentials have no explicit long-range electrostatics. PET-MAD's energies favour large dipoles more than r²SCAN's do, so it probably exaggerates differences between layers. The slab's free faces can set its gap. The melt's height is fixed by an assumed volume for each oxide, which the added thickness mostly repeats.", "note": "This is one small glass. Its step scatters from glass to glass by 0.6 to 1.2 V, depending on the layer, so only the mean of many is a prediction. A state's shares are as the DFT code divides it among the atoms, and another division would give other shares.", "zero_of_the_shifts": "The blank only adds HfO₂ to HfO₂, which should shift nothing, yet its vacuum step lies 0.26 ± 0.05 V from that of the stack with no layer, for an unknown cause. So the zero of these shifts is unsure by about that much, and those from the blank were mostly more negative than the measured ones.", "threshold_shift_of_all_cells_V": {"mean": -0.907, "standard_error": 0.072, "cells": 128, "mean_from_the_stack_with_no_layer": -0.642}, "r2SCAN": {"vacuum_step_hafnia_less_silica_eV": -0.285, "slab_gap_eV": 2.698, "highest_filled_state_shares": {"O": 0.95, "Si": 0.0, "Hf": 0.05, "Te": 0.01}, "lowest_empty_state_shares": {"O": 0.42, "Si": 0.0, "Hf": 0.03, "Te": 0.55}, "threshold_shift_V": -0.805, "largest_force_left_eV_per_angstrom": 0.114, "dopants": {"Te": {"effective_coordination_number": 3.46, "oxygen_bond_angstrom": 1.935, "share_of_its_oxygens_on_Si": 0.17, "share_of_its_oxygens_on_Hf": 0.54}}, "Si_O_Si_bridges": 46, "oxygens_on_one_Si": 4, "O_O_bonds": 0}, "structure_from_the_learned_potentials": {"cell_angstrom": [10.5, 10.5, 30.0], "elements": "O O O Si O O Si Si O O O O O O Si O O Si Si O O O Si O O Si Si Si Si O O O Si Si O O O O O O O O O Si O Si O O O O O O Si Si Si O Si O Si O Si O O Si O Si Si O O O O O O O Hf Hf O O O Hf O O O Hf O Hf Hf O O O O Hf O Hf O O Hf O Hf O Hf O O Hf O Hf O O O O O O Hf O O O O Hf Hf Hf O O O O O Hf O Hf O O O Hf Hf Hf O O Hf O Hf O O O O O O Te Te O O Te O O O O O O Te O Te O O O Te O O Te Te O", "tags": "010101000100110001111001111100000010100001110011001100111000000011110011212111122111122221111111211112222122122221112211222111121211211221221121111111111111111111111111", "positions_angstrom": [[1.491, 1.993, 8.728], [2.288, 4.21, 10.132], [9.067, 2.102, 5.222], [4.636, 9.768, 12.884], [9.126, 8.83, 7.38], [2.672, 5.84, 12.218], [10.117, 4.784, 8.104], [3.852, 3.66, 6.391], [1.049, 8.034, 7.447], [5.451, 8.638, 9.552], [8.272, 7.332, 5.38], [5.706, 0.946, 7.949], [7.322, 2.069, 9.816], [0.39, 10.116, 8.966], [5.2, 6.271, 7.006], [8.322, 10.027, 5.185], [3.523, 3.583, 7.951], [0.689, 0.993, 9.72], [2.121, 4.385, 11.735], [0.54, 4.335, 12.107], [7.604, 7.884, 10.951], [2.605, 4.09, 5.479], [10.39, 8.672, 8.382], [1.571, 0.864, 11.107], [9.407, 6.312, 11.756], [8.485, 2.173, 10.946], [6.594, 9.072, 10.552], [9.75, 4.813, 11.26], [1.323, 4.971, 5.853], [8.034, 4.657, 5.576], [4.728, 7.453, 6.0], [4.507, 6.543, 8.453], [7.152, 0.854, 8.7], [3.943, 8.838, 6.296], [3.159, 7.657, 10.356], [4.949, 4.838, 6.301], [10.069, 4.793, 9.686], [9.481, 3.463, 7.4], [6.614, 1.457, 5.503], [8.233, 0.871, 7.481], [0.058, 4.29, 5.114], [7.47, 10.096, 9.658], [0.651, 3.679, 16.936], [4.1, 7.953, 9.075], [1.112, 4.947, 7.482], [1.286, 8.006, 5.834], [9.848, 1.737, 10.213], [3.686, 2.031, 10.158], [4.82, 10.1, 5.869], [6.773, 6.34, 7.267], [8.566, 3.714, 11.501], [9.998, 7.833, 9.714], [9.26, 3.594, 5.783], [5.319, 1.043, 6.359], [2.747, 2.964, 9.182], [3.646, 8.427, 12.778], [2.973, 1.6, 11.56], [9.29, 6.03, 7.464], [9.034, 8.709, 5.755], [0.013, 8.662, 5.106], [8.076, 6.075, 6.383], [2.578, 8.879, 5.446], [1.52, 6.485, 5.356], [8.101, 0.973, 5.858], [5.894, 9.675, 11.863], [3.638, 7.096, 11.818], [9.213, 7.815, 11.137], [9.68, 9.015, 12.126], [3.565, 8.89, 7.875], [4.25, 2.17, 5.963], [3.768, 0.57, 12.461], [8.343, 1.183, 12.286], [6.874, 5.368, 24.188], [3.45, 8.901, 15.712], [4.161, 5.605, 24.288], [4.43, 9.16, 20.373], [7.9, 5.146, 18.699], [2.37, 3.536, 20.782], [5.422, 2.263, 18.456], [4.278, 1.702, 24.327], [8.185, 0.253, 24.33], [0.252, 10.318, 20.801], [7.687, 3.908, 21.214], [9.337, 8.763, 20.497], [9.98, 3.565, 20.191], [6.943, 7.295, 23.501], [1.379, 3.561, 22.718], [5.24, 7.318, 24.72], [10.459, 3.485, 24.307], [8.268, 7.315, 19.757], [5.457, 4.722, 14.124], [1.103, 3.69, 19.003], [0.372, 1.639, 18.91], [6.557, 0.433, 18.925], [8.289, 1.233, 21.982], [2.867, 2.403, 18.417], [9.536, 9.075, 24.123], [3.362, 9.432, 22.202], [4.123, 5.392, 20.489], [2.481, 6.383, 21.271], [9.403, 1.633, 20.321], [8.002, 8.053, 24.894], [8.288, 6.178, 22.356], [9.152, 5.104, 23.881], [5.669, 1.951, 22.894], [3.974, 1.915, 20.111], [2.692, 2.111, 23.245], [4.872, 5.392, 22.473], [8.485, 10.304, 19.453], [2.307, 5.017, 23.724], [2.956, 10.494, 24.487], [8.461, 9.008, 22.412], [6.363, 3.873, 22.739], [7.771, 2.118, 19.214], [6.21, 8.898, 19.182], [5.08, 3.473, 20.814], [10.235, 6.764, 24.367], [4.151, 8.932, 23.957], [6.467, 6.868, 18.844], [6.667, 3.8, 19.417], [4.609, 3.652, 24.802], [5.469, 0.012, 24.447], [7.996, 3.292, 23.786], [4.381, 7.245, 19.606], [0.091, 7.247, 21.062], [9.104, 5.492, 20.496], [4.275, 0.102, 18.879], [9.363, 1.797, 23.664], [3.805, 3.743, 16.286], [0.184, 0.347, 24.274], [8.623, 9.892, 14.55], [3.805, 5.571, 17.15], [6.805, 0.112, 22.821], [1.522, 7.016, 19.517], [2.688, 5.214, 18.832], [2.855, 7.345, 24.183], [1.665, 0.215, 22.754], [5.665, 0.468, 20.862], [1.271, 6.822, 22.976], [5.776, 8.766, 22.554], [0.274, 1.887, 22.17], [0.005, 5.057, 22.292], [0.813, 8.791, 23.09], [2.199, 1.535, 15.856], [7.937, 8.179, 16.659], [8.746, 9.826, 16.634], [9.726, 0.219, 13.258], [2.245, 7.19, 17.459], [5.28, 6.987, 16.894], [1.006, 2.917, 15.272], [5.163, 6.513, 11.8], [0.187, 5.578, 19.082], [2.928, 6.13, 15.216], [6.171, 5.837, 20.5], [2.717, 3.001, 12.397], [7.184, 0.327, 16.917], [5.468, 8.699, 15.815], [5.941, 7.62, 14.29], [3.933, 1.964, 16.881], [10.07, 1.718, 14.882], [5.212, 4.97, 18.433], [5.197, 10.082, 14.35], [1.436, 10.344, 19.191], [2.48, 0.794, 20.768], [2.458, 8.831, 19.913], [6.368, 6.0, 13.274], [2.018, 7.679, 15.664], [0.205, 8.679, 18.808]]}, "structure_after_r2SCAN": {"cell_angstrom": [10.5, 10.5, 30.0], "elements": "O O O Si O O Si Si O O O O O O Si O O Si Si O O O Si O O Si Si Si Si O O O Si Si O O O O O O O O O Si O Si O O O O O O Si Si Si O Si O Si O Si O O Si O Si Si O O O O O O O Hf Hf O O O Hf O O O Hf O Hf Hf O O O O Hf O Hf O O Hf O Hf O Hf O O Hf O Hf O O O O O O Hf O O O O Hf Hf Hf O O O O O Hf O Hf O O O Hf Hf Hf O O Hf O Hf O O O O O O Te Te O O Te O O O O O O Te O Te O O O Te O O Te Te O", "tags": "010101000100110001111001111100000010100001110011001100111000000011110011212111122111122221111111211112222122122221112211222111121211211221221121111111111111111111111111", "positions_angstrom": [[1.491, 1.993, 8.728], [2.274, 4.196, 10.143], [9.067, 2.102, 5.222], [4.613, 9.66, 12.834], [9.126, 8.83, 7.38], [2.538, 5.824, 12.216], [10.117, 4.784, 8.104], [3.852, 3.66, 6.391], [1.049, 8.034, 7.447], [5.197, 8.677, 9.77], [8.272, 7.332, 5.38], [5.706, 0.946, 7.949], [7.348, 2.041, 9.807], [0.403, 10.101, 8.966], [5.2, 6.271, 7.006], [8.322, 10.027, 5.185], [3.523, 3.583, 7.951], [0.718, 0.971, 9.735], [2.074, 4.332, 11.751], [0.488, 4.259, 12.097], [7.506, 7.754, 10.745], [2.605, 4.09, 5.479], [10.39, 8.672, 8.382], [1.637, 0.798, 11.082], [9.312, 6.228, 11.702], [8.485, 2.08, 10.971], [6.522, 9.017, 10.569], [9.699, 4.733, 11.25], [1.323, 4.971, 5.853], [8.034, 4.657, 5.576], [4.728, 7.453, 6.0], [4.507, 6.543, 8.453], [7.152, 0.854, 8.7], [3.943, 8.838, 6.296], [2.933, 7.475, 10.209], [4.949, 4.838, 6.301], [10.041, 4.73, 9.678], [9.481, 3.463, 7.4], [6.614, 1.457, 5.503], [8.233, 0.871, 7.481], [0.058, 4.29, 5.114], [7.343, 10.038, 9.61], [0.276, 3.258, 16.693], [3.991, 7.916, 9.079], [1.112, 4.947, 7.482], [1.286, 8.006, 5.834], [9.871, 1.681, 10.253], [3.709, 2.039, 10.142], [4.82, 10.1, 5.869], [6.773, 6.34, 7.267], [8.543, 3.62, 11.517], [9.978, 7.775, 9.663], [9.26, 3.594, 5.783], [5.319, 1.043, 6.359], [2.748, 2.963, 9.189], [3.593, 8.416, 12.483], [3.022, 1.562, 11.545], [9.29, 6.03, 7.464], [9.034, 8.709, 5.755], [0.013, 8.662, 5.106], [8.076, 6.075, 6.383], [2.578, 8.879, 5.446], [1.52, 6.485, 5.356], [8.101, 0.973, 5.858], [6.01, 9.575, 11.99], [3.508, 7.019, 11.672], [9.102, 7.71, 11.037], [9.506, 8.9, 12.032], [3.565, 8.89, 7.875], [4.25, 2.17, 5.963], [3.893, 0.558, 12.405], [8.271, 1.044, 12.231], [6.356, 4.743, 23.907], [2.992, 8.162, 15.186], [3.644, 4.98, 24.007], [3.905, 8.528, 20.112], [7.398, 4.512, 18.418], [1.885, 2.925, 20.499], [4.911, 1.644, 18.173], [3.76, 1.078, 24.046], [7.668, -0.371, 24.049], [-0.273, 9.704, 20.482], [7.179, 3.296, 20.934], [8.821, 8.127, 20.218], [9.478, 2.936, 19.92], [6.425, 6.671, 23.22], [0.862, 2.936, 22.438], [4.722, 6.693, 24.44], [9.942, 2.86, 24.026], [7.772, 6.684, 19.461], [4.993, 4.457, 13.837], [0.616, 3.074, 18.749], [-0.126, 1.039, 18.609], [6.028, -0.195, 18.675], [7.785, 0.587, 21.687], [2.383, 1.795, 18.142], [9.018, 8.451, 23.842], [2.842, 8.818, 21.923], [3.614, 4.771, 20.229], [1.97, 5.768, 20.99], [8.917, 1.02, 20.042], [7.484, 7.429, 24.613], [7.771, 5.553, 22.076], [8.634, 4.48, 23.6], [5.151, 1.327, 22.613], [3.459, 1.293, 19.863], [2.174, 1.487, 22.965], [4.354, 4.767, 22.192], [8.007, 9.637, 19.031], [1.79, 4.393, 23.444], [2.438, 9.869, 24.206], [7.943, 8.384, 22.132], [5.846, 3.249, 22.458], [7.241, 1.464, 19.007], [5.709, 8.275, 18.951], [4.575, 2.85, 20.54], [9.717, 6.14, 24.086], [3.633, 8.307, 23.676], [5.963, 6.239, 18.586], [6.17, 3.175, 19.141], [4.091, 3.028, 24.521], [4.952, -0.612, 24.166], [7.479, 2.667, 23.505], [3.864, 6.621, 19.336], [-0.423, 6.642, 20.784], [8.601, 4.864, 20.233], [3.77, -0.526, 18.607], [8.845, 1.172, 23.383], [3.394, 3.138, 16.026], [-0.334, -0.277, 23.994], [8.338, 9.631, 14.425], [3.33, 4.973, 16.895], [6.288, -0.513, 22.541], [1.023, 6.401, 19.235], [2.187, 4.621, 18.542], [2.337, 6.721, 23.902], [1.147, -0.409, 22.473], [5.131, -0.145, 20.595], [0.754, 6.198, 22.695], [5.258, 8.142, 22.273], [-0.239, 1.263, 21.887], [-0.508, 4.433, 22.003], [0.296, 8.167, 22.809], [1.707, 1.048, 15.559], [7.328, 7.765, 16.355], [8.242, 9.357, 16.515], [9.536, 0.008, 13.288], [1.848, 6.712, 17.21], [4.827, 6.375, 16.621], [0.697, 2.57, 15.041], [5.003, 6.351, 11.629], [-0.304, 4.954, 18.845], [2.233, 5.392, 15.038], [5.671, 5.213, 20.231], [2.69, 2.946, 12.38], [6.682, -0.142, 16.676], [4.974, 8.2, 15.719], [5.585, 7.292, 14.146], [3.468, 1.361, 16.633], [9.619, 1.558, 14.706], [4.713, 4.352, 18.173], [4.913, 9.752, 14.399], [0.924, 9.706, 18.888], [1.956, 0.171, 20.472], [1.935, 8.227, 19.646], [6.057, 5.708, 13.15], [1.502, 7.051, 15.408], [-0.298, 8.045, 18.523]]}, "run_times": ["melt and quench of 2 cells with the learned potential PET-MAD, 64 runs (168 atoms): 2,813 to 6,024 s each on 4 vCPUs (AMD EPYC, Intel Xeon).", "r²SCAN relaxation, 128 runs (168 atoms): 122 to 810 s each on 16 vCPUs (AMD EPYC, Intel Xeon).", "HSE06 single point, 4 runs (168 atoms): 427 to 714 s each on 16 vCPUs (AMD EPYC, Intel Xeon)."]}